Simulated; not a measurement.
{"formula": "FeCoP", "space_group": "P-62m", "property": "relaxed structure and formation energy", "method": {"name": "r²SCAN", "program": "dft", "known_error": "On magnetic metals in our tests, it missed measured formation enthalpies by 0.08 eV per atom and volumes by 2% on average. Its competing phases and elements may have used any of our builds. Put on one zero, their energies agreed within 0.13 meV per atom in nine of ten, but about one magnetic run in fifty ended in another state."}, "notes": ["A learned potential took the relaxation's first steps, and DFT finished it. No distortion of lower symmetry was looked for, except any that an order of spins or orbitals brings, so the crystal may be unstable against one.", "The hull is built from a list of measured and predicted phases of these elements, in the same method. Most of those were relaxed by a learned potential and then loosely by DFT, which in a few left the potential's cell as it was.", "In our tests the cohesive energies of 22 transition metals missed by 0.4 eV per atom on average, and a compound carries its elements' errors in proportion.", "The states at the Fermi level are averaged over about 0.1 eV.", "A label such as P1 counts that element's sites, in the structure's order.", "r²SCAN puts the magnetic metals Cr, Fe and Co too low in energy beside many of their compounds, so one that has been made can seem unstable, most of all where that element is among its competing phases. In our tests, the formation energies of CoSb, Co₂P, Zr₂Co, HfCo₂, FeGe, FeSi and Cr₃Si lay about 0.1 to 0.2 eV per atom above measured ones, but those of Pt's alloys with Cr or Fe (CrPt₃, FePt, FePt₃ and Fe₃Pt) lay about as far below.", "r²SCAN can give a metal moments that are too large, or that the real one lacks, and can choose the wrong order."], "caution": "Some of these results are doubtful; see the notes after them.", "values": {"formation_energy_eV_per_atom": -0.417, "energy_above_hull_meV_per_atom": 15, "cohesive_energy_eV_per_atom": 4.68, "band_gap_eV": 0.0, "states_at_fermi_level_per_eV_per_atom": 0.46, "unenhanced_sommerfeld_coefficient_mJ_per_K2_per_mol_of_atoms": 1.09, "density_g_per_cm3": 7.5, "volume_Å3_per_atom": 10.75, "magnetic_order": "ferromagnetic", "kind_of_order_is_decided_in_this_method": false, "net_moment_μB_per_formula_unit": 2.22, "dimensions_of_bonding": 3, "is_polar": false, "nearest_neighbours_Å": {"Co–P": 2.15, "Fe–P": 2.28}, "neighbours": {"Fe": "5 P (1 at 2.28 and 4 at 2.45 Å) and 6 Co (2 at 2.60 and 4 at 2.64 Å)", "Co": "4 P (2 at 2.15 and 2 at 2.26 Å), 2 Co at 2.55 Å and 6 Fe (2 at 2.60 and 4 at 2.64 Å) [CoP₄ tetrahedron, angles 99 to 115°]", "P1": "6 Co at 2.26 Å and 3 Fe at 2.28 Å [PCo₆Fe₃ tricapped trigonal prism]", "P2": "3 Co at 2.15 Å and 6 Fe at 2.45 Å [PCo₃Fe₆ tricapped trigonal prism]"}, "shortest_distances_of_other_pairs_Å": {"Fe–Fe": 3.01}, "lowest_mixture_of_other_formulas": [{"formula": "Fe3CoP2", "space_group": "Pmc2_1", "share_of_atoms": 0.667, "formation_energy_eV_per_atom": -0.375, "structure_is_from": "our own calculations"}, {"formula": "Co2P", "space_group": "Fm-3m", "share_of_atoms": 0.333, "formation_energy_eV_per_atom": -0.455, "structure_is_by_analogy": true}], "energy_above_that_mixture_meV_per_atom": -15}, "structure": {"cell": {"a": 5.699, "c": 3.44}, "sites": [["Fe", "3f", 0.4004, 0, 0], ["Co", "3g", 0.742, 0, 0.5], ["P", "1a", 0, 0, 0], ["P", "2d", "1/3", "2/3", 0.5]], "relaxed_in": "r²SCAN", "before_relaxation": {"source": "a calculated one from the Open Quantum Materials Database", "space_group": "P-62m", "cell": {"a": 5.693, "c": 3.453}, "sites": [["Fe", "3f", 0.401, 0, 0], ["Co", "3g", 0.7423, 0, 0.5], ["P", "1a", 0, 0, 0], ["P", "2d", "1/3", "2/3", 0.5]]}}, "notes_on_the_results": {"notes": ["Through its 5 P, Fe shares edges with 6 Fe and 6 Co, and corners with 10 Fe (Fe–P–Fe 120 to 138°) and 6 Co. Through its 4 P, Co shares edges with 6 Fe and 2 Co, and corners with 6 Fe and 10 Co (Co–P–Co 99 to 142°).", "The formation energy is relative to ferromagnetic bcc Fe, ferromagnetic fcc Co (lower in r²SCAN than its usual form) and black P (measured enthalpies usually start from red P or else from white P, which lies higher).", "The crystal lies 15 meV per atom above another structure of this formula, one from the Materials Project in space group Pnma. That structure has a formation energy of −0.432 eV per atom and 10.8 Å³ per atom, and is listed with 12 atoms in its primitive cell. On its own mesh of k-points, that structure's gap is zero in r²SCAN (a full calculation may find another magnetic order, and a gap that differs by about 1 eV). The Materials Project or the COD lists a sample in that space group.", "The Co₂P in the mixture lies 50 meV per atom below a measured form, which is in space group Pnma (COD 9009202).", "The relaxed crystal is itself among the listed phases, one built by analogy with a form of CoNiP.", "The magnetic order is undecided, since the lowest states are too close to rank with confidence."]}, "run_times": {"relaxation_and_ground_state": ["The learned potential PET-OMat, first guess at the structure, which DFT may not use (9 atoms): 6 s on 4 vCPUs (AMD EPYC).", "r²SCAN single point, 11 runs: from 6 s (9 atoms, 360 k-points, light settings) to 42 s (9 atoms, 1,296 k-points, spin-polarised) on 4 vCPUs (AMD EPYC), summing to 4.1 min.", "r²SCAN single point, 11 runs (spin-polarised): from 13 s (18 atoms, 180 k-points, light settings) to 59 s (36 atoms, 324 k-points) on 16 vCPUs (AMD EPYC), summing to 4.0 min.", "r²SCAN relaxation, 4 runs (spin-polarised): from 15 s (9 atoms, 539 k-points, 6 steps) to 65 s (36 atoms, 147 k-points, 7 steps) on 16 vCPUs (AMD EPYC), summing to 2.5 min.", "r²SCAN single point with band energies (9 atoms, 1,296 k-points, bands at 204 k-points, spin-polarised): 31 s on 16 vCPUs (AMD EPYC).", "Together these used 2.1 vCPU-hours."]}}